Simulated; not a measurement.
{"material": "amorphous Al₀.₇Ga₀.₃O₁.₅ on GaN", "family": "amorphous insulators on GaN and silicon carbide", "design": {"channel": "GaN", "host": "Al", "guest": "Ga", "share": 0.3, "nitrogen": 0}, "what": "one periodic stack of amorphous Al₀.₇Ga₀.₃O₁.₅ and GaN(0001), with two interfaces", "formula": "Al35Ga135H18N120O84", "method": "Quenched from the melt with the learned potential PET-MAD, and partly relaxed in r²SCAN with the channel's inner planes held. The barriers use this stack's line-up, HSE06 edges for the channel, and dielectric-dependent PBE0 edges for the vibrating glass. The channel is two mirrored halves, whose backs are capped with hydrogen and face each other across a gap.", "check_against_measurements": {"summary": "Barriers for holes were compared with 18 photoemission values from three groups, mostly of simple oxides on GaN. A change of insulator within one group's values was 0.63 eV off, against 1.03 eV for predicting no change, but among the metal oxides alone it was hardly better than predicting no change. Barriers for electrons failed the same check (1.6 eV off, no better than no change), and oxynitrides, the interface's own dipole and the other properties are unchecked.", "properties": {"barrier for holes": {"bar": "missed, with an error in a change of 0.63 eV, where 0.5 was allowed and predicting no change gives 1.03", "least_change_taken_as_resolved": "0.65 eV"}}, "failed": {"barrier for electrons": "an error in a change of 1.63 eV, against a bar of 0.50 and 1.60 for predicting no change"}}, "known_limit": "Against 12 measured cases on GaN and SiC, ten of this method's conduction edges were within about 0.8 eV, as often high as low. MgO's was about 3 eV too low, and that of an oxide of Al and Ti 1.5 eV too high. So a change in the barrier for electrons between insulators was no better than predicting none.", "caveats": ["By our own rule, a cell is partly crystallised if its cations' strongest Bragg peak is over half a perfect crystal's. Glassy ones have 0.15 to 0.4 of it, and some lie between.", "The hybrid's gaps of these glasses can miss those of real films by about 2 eV either way. Silica's is 9.9 eV against a measured 8.9 (Afanas'ev and Stesmans, 2000), and MgO's barriers on GaN are 2.3 eV for holes and 0.1 for electrons, against a measured 1.2 and 2.8 (Supardan and colleagues, 2019)."], "against_photoemission": "This very pair wasn't compared. In the check's Al₂O₃ on GaN, the insulator's conduction edge over the channel's valence edge is 0.13 eV above the median of 3 series of measurements (whose values span 0.8 eV), and the barrier for holes is within 0.1 eV of the median of 2 series of measurements (whose values span 0.8 eV). This design may miss by another amount.", "quench_ps": 13.8, "partly_crystallised": false, "strongest_bragg_peak_of_the_cations": 0.23, "barriers_ev": {"electrons": 1.562, "holes": 1.491}, "r2scan_gap_at_one_k_point_ev": 1.606, "largest_force_left_ev_angstrom": 0.056, "structure_from_learned_potential": {"lattice_angstrom": [[9.567, 5.524, 0.0], [-9.567, 5.524, 0.0], [0.0, 0.0, 46.546]], "sites_fractional": [["Ga", 0.0024, 0.5037, 0.6018], ["Ga", 0.17, 0.8381, 0.6033], ["Ga", 0.9996, 0.0033, 0.6022], ["Ga", 0.1739, 0.3394, 0.6053], ["Ga", 0.3369, 0.6704, 0.5993], ["Ga", 0.3375, 0.1675, 0.6009], ["Ga", 0.5126, 0.5039, 0.6033], ["Ga", 0.6694, 0.8298, 0.6032], ["Ga", 0.5067, 0.9972, 0.6002], ["Ga", 0.6711, 0.3293, 0.6024], ["Ga", 0.8417, 0.6719, 0.6029], ["Ga", 0.8361, 0.1706, 0.5996], ["N", 0.1701, 0.6732, 0.5879], ["N", 0.3393, 0.0006, 0.589], ["N", 0.1693, 0.171, 0.5904], ["N", 0.3412, 0.5011, 0.5901], ["N", 0.5065, 0.8316, 0.5874], ["N", 0.5054, 0.3348, 0.5887], ["N", 0.6739, 0.6689, 0.5887], ["N", 0.8323, 0.9988, 0.5889], ["N", 0.6684, 0.1665, 0.587], ["N", 0.8335, 0.5004, 0.5895], ["N", 0.0056, 0.8398, 0.5886], ["N", 0.0082, 0.3371, 0.589], ["Ga", 0.1666, 0.668, 0.5465], ["Ga", 0.3335, 0.9994, 0.5468], ["Ga", 0.1666, 0.1677, 0.5474], ["Ga", 0.3344, 0.4991, 0.5474], ["Ga", 0.5015, 0.8331, 0.546], ["Ga", 0.5012, 0.3341, 0.5469], ["Ga", 0.6675, 0.6669, 0.547], ["Ga", 0.8326, 0.9989, 0.5468], ["Ga", 0.6667, 0.1671, 0.5458], ["Ga", 0.8331, 0.5002, 0.5472], ["Ga", 0.0008, 0.834, 0.547], ["Ga", 0.0021, 0.3344, 0.547], ["N", 0.0, 0.5, 0.5332], ["N", 0.1667, 0.8333, 0.5332], ["N", 0.0, 0.0, 0.5332], ["N", 0.1667, 0.3333, 0.5332], ["N", 0.3333, 0.6667, 0.5332], ["N", 0.3333, 0.1667, 0.5332], ["N", 0.5, 0.5, 0.5332], ["N", 0.6667, 0.8333, 0.5332], ["N", 0.5, 0.0, 0.5332], ["N", 0.6667, 0.3333, 0.5332], ["N", 0.8333, 0.6667, 0.5332], ["N", 0.8333, 0.1667, 0.5332], ["Ga", 0.0, 0.5, 0.4912], ["Ga", 0.1667, 0.8333, 0.4912], ["Ga", 0.0, 0.0, 0.4912], ["Ga", 0.1667, 0.3333, 0.4912], ["Ga", 0.3333, 0.6667, 0.4912], ["Ga", 0.3333, 0.1667, 0.4912], ["Ga", 0.5, 0.5, 0.4912], ["Ga", 0.6667, 0.8333, 0.4912], ["Ga", 0.5, 0.0, 0.4912], ["Ga", 0.6667, 0.3333, 0.4912], ["Ga", 0.8333, 0.6667, 0.4912], ["Ga", 0.8333, 0.1667, 0.4912], ["N", 0.1667, 0.6667, 0.4774], ["N", 0.3333, 1.0, 0.4774], ["N", 0.1667, 0.1667, 0.4774], ["N", 0.3333, 0.5, 0.4774], ["N", 0.5, 0.8333, 0.4774], ["N", 0.5, 0.3333, 0.4774], ["N", 0.6667, 0.6667, 0.4774], ["N", 0.8333, 1.0, 0.4774], ["N", 0.6667, 0.1667, 0.4774], ["N", 0.8333, 0.5, 0.4774], ["N", 0.0, 0.8333, 0.4774], ["N", 1.0, 0.3333, 0.4774], ["Ga", 0.1667, 0.6667, 0.4354], ["Ga", 0.3333, 1.0, 0.4354], ["Ga", 0.1667, 0.1667, 0.4354], ["Ga", 0.3333, 0.5, 0.4354], ["Ga", 0.5, 0.8333, 0.4354], ["Ga", 0.5, 0.3333, 0.4354], ["Ga", 0.6667, 0.6667, 0.4354], ["Ga", 0.8333, 1.0, 0.4354], ["Ga", 0.6667, 0.1667, 0.4354], ["Ga", 0.8333, 0.5, 0.4354], ["Ga", 0.0, 0.8333, 0.4354], ["Ga", 1.0, 0.3333, 0.4354], ["N", 0.0, 0.5, 0.4216], ["N", 0.1667, 0.8333, 0.4216], ["N", 0.0, 0.0, 0.4216], ["N", 0.1667, 0.3333, 0.4216], ["N", 0.3333, 0.6667, 0.4216], ["N", 0.3333, 0.1667, 0.4216], ["N", 0.5, 0.5, 0.4216], ["N", 0.6667, 0.8333, 0.4216], ["N", 0.5, 0.0, 0.4216], ["N", 0.6667, 0.3333, 0.4216], ["N", 0.8333, 0.6667, 0.4216], ["N", 0.8333, 0.1667, 0.4216], ["Ga", 0.0, 0.5, 0.3796], ["Ga", 0.1667, 0.8333, 0.3796], ["Ga", 0.0, 0.0, 0.3796], ["Ga", 0.1667, 0.3333, 0.3796], ["Ga", 0.3333, 0.6667, 0.3796], ["Ga", 0.3333, 0.1667, 0.3796], ["Ga", 0.5, 0.5, 0.3796], ["Ga", 0.6667, 0.8333, 0.3796], ["Ga", 0.5, 0.0, 0.3796], ["Ga", 0.6667, 0.3333, 0.3796], ["Ga", 0.8333, 0.6667, 0.3796], ["Ga", 0.8333, 0.1667, 0.3796], ["N", 0.1667, 0.6667, 0.3658], ["N", 0.3333, 1.0, 0.3658], ["N", 0.1667, 0.1667, 0.3658], ["N", 0.3333, 0.5, 0.3658], ["N", 0.5, 0.8333, 0.3658], ["N", 0.5, 0.3333, 0.3658], ["N", 0.6667, 0.6667, 0.3658], ["N", 0.8333, 1.0, 0.3658], ["N", 0.6667, 0.1667, 0.3658], ["N", 0.8333, 0.5, 0.3658], ["N", 0.0, 0.8333, 0.3658], ["N", 1.0, 0.3333, 0.3658], ["H", 0.3333, 1.0, 0.3439], ["H", 0.1667, 0.1667, 0.3439], ["H", 0.3333, 0.5, 0.3439], ["H", 0.5, 0.8333, 0.3439], ["H", 0.6667, 0.6667, 0.3439], ["H", 0.6667, 0.1667, 0.3439], ["H", 0.8333, 0.5, 0.3439], ["H", 0.0, 0.8333, 0.3439], ["H", 1.0, 0.3333, 0.3439], ["Ga", 0.9948, 0.5029, 0.0029], ["Ga", 0.1725, 0.831, 0.999], ["Ga", 0.0004, 0.9977, 0.9995], ["Ga", 0.1638, 0.3297, 0.9986], ["Ga", 0.3247, 0.6566, 0.0008], ["Ga", 0.3361, 0.1675, 0.0001], ["Ga", 0.4995, 0.5051, 0.9982], ["Ga", 0.6716, 0.8392, 0.9967], ["Ga", 0.5004, 0.0032, 0.0008], ["Ga", 0.666, 0.3355, 0.0017], ["Ga", 0.8329, 0.6697, 0.0006], ["Ga", 0.8342, 0.1716, 0.9991], ["N", 0.1654, 0.6654, 0.0155], ["N", 0.3334, 0.9994, 0.0142], ["N", 0.1657, 0.165, 0.0138], ["N", 0.3295, 0.493, 0.0142], ["N", 0.4985, 0.8305, 0.0109], ["N", 0.5003, 0.3376, 0.0133], ["N", 0.6683, 0.6735, 0.0132], ["N", 0.8358, 0.0047, 0.0129], ["N", 0.667, 0.1675, 0.0143], ["N", 0.8285, 0.5025, 0.0154], ["N", 0.0043, 0.8322, 0.0129], ["N", 0.0012, 0.3368, 0.0133], ["Ga", 0.1669, 0.6671, 0.0565], ["Ga", 0.3329, 0.9998, 0.0558], ["Ga", 0.1665, 0.1666, 0.0554], ["Ga", 0.3327, 0.4981, 0.0556], ["Ga", 0.5005, 0.8327, 0.0547], ["Ga", 0.4996, 0.3343, 0.0553], ["Ga", 0.6666, 0.6678, 0.0551], ["Ga", 0.8337, 0.0005, 0.055], ["Ga", 0.6672, 0.1668, 0.056], ["Ga", 0.8325, 0.5007, 0.0566], ["Ga", 0.0011, 0.8333, 0.0552], ["Ga", 0.0009, 0.3334, 0.0555], ["N", 0.0, 0.5, 0.0695], ["N", 0.1667, 0.8333, 0.0695], ["N", 0.0, 0.0, 0.0695], ["N", 0.1667, 0.3333, 0.0695], ["N", 0.3333, 0.6667, 0.0695], ["N", 0.3333, 0.1667, 0.0695], ["N", 0.5, 0.5, 0.0695], ["N", 0.6667, 0.8333, 0.0695], ["N", 0.5, 0.0, 0.0695], ["N", 0.6667, 0.3333, 0.0695], ["N", 0.8333, 0.6667, 0.0695], ["N", 0.8333, 0.1667, 0.0695], ["Ga", 0.0, 0.5, 0.1116], ["Ga", 0.1667, 0.8333, 0.1116], ["Ga", 0.0, 0.0, 0.1116], ["Ga", 0.1667, 0.3333, 0.1116], ["Ga", 0.3333, 0.6667, 0.1116], ["Ga", 0.3333, 0.1667, 0.1116], ["Ga", 0.5, 0.5, 0.1116], ["Ga", 0.6667, 0.8333, 0.1116], ["Ga", 0.5, 0.0, 0.1116], ["Ga", 0.6667, 0.3333, 0.1116], ["Ga", 0.8333, 0.6667, 0.1116], ["Ga", 0.8333, 0.1667, 0.1116], ["N", 0.1667, 0.6667, 0.1253], ["N", 0.3333, 1.0, 0.1253], ["N", 0.1667, 0.1667, 0.1253], ["N", 0.3333, 0.5, 0.1253], ["N", 0.5, 0.8333, 0.1253], ["N", 0.5, 0.3333, 0.1253], ["N", 0.6667, 0.6667, 0.1253], ["N", 0.8333, 1.0, 0.1253], ["N", 0.6667, 0.1667, 0.1253], ["N", 0.8333, 0.5, 0.1253], ["N", 0.0, 0.8333, 0.1253], ["N", 1.0, 0.3333, 0.1253], ["Ga", 0.1667, 0.6667, 0.1674], ["Ga", 0.3333, 1.0, 0.1674], ["Ga", 0.1667, 0.1667, 0.1674], ["Ga", 0.3333, 0.5, 0.1674], ["Ga", 0.5, 0.8333, 0.1674], ["Ga", 0.5, 0.3333, 0.1674], ["Ga", 0.6667, 0.6667, 0.1674], ["Ga", 0.8333, 1.0, 0.1674], ["Ga", 0.6667, 0.1667, 0.1674], ["Ga", 0.8333, 0.5, 0.1674], ["Ga", 0.0, 0.8333, 0.1674], ["Ga", 1.0, 0.3333, 0.1674], ["N", 0.0, 0.5, 0.1811], ["N", 0.1667, 0.8333, 0.1811], ["N", 0.0, 0.0, 0.1811], ["N", 0.1667, 0.3333, 0.1811], ["N", 0.3333, 0.6667, 0.1811], ["N", 0.3333, 0.1667, 0.1811], ["N", 0.5, 0.5, 0.1811], ["N", 0.6667, 0.8333, 0.1811], ["N", 0.5, 0.0, 0.1811], ["N", 0.6667, 0.3333, 0.1811], ["N", 0.8333, 0.6667, 0.1811], ["N", 0.8333, 0.1667, 0.1811], ["Ga", 0.0, 0.5, 0.2232], ["Ga", 0.1667, 0.8333, 0.2232], ["Ga", 0.0, 0.0, 0.2232], ["Ga", 0.1667, 0.3333, 0.2232], ["Ga", 0.3333, 0.6667, 0.2232], ["Ga", 0.3333, 0.1667, 0.2232], ["Ga", 0.5, 0.5, 0.2232], ["Ga", 0.6667, 0.8333, 0.2232], ["Ga", 0.5, 0.0, 0.2232], ["Ga", 0.6667, 0.3333, 0.2232], ["Ga", 0.8333, 0.6667, 0.2232], ["Ga", 0.8333, 0.1667, 0.2232], ["N", 0.1667, 0.6667, 0.2369], ["N", 0.3333, 1.0, 0.2369], ["N", 0.1667, 0.1667, 0.2369], ["N", 0.3333, 0.5, 0.2369], ["N", 0.5, 0.8333, 0.2369], ["N", 0.5, 0.3333, 0.2369], ["N", 0.6667, 0.6667, 0.2369], ["N", 0.8333, 1.0, 0.2369], ["N", 0.6667, 0.1667, 0.2369], ["N", 0.8333, 0.5, 0.2369], ["N", 0.0, 0.8333, 0.2369], ["N", 1.0, 0.3333, 0.2369], ["H", 0.3333, 1.0, 0.2589], ["H", 0.1667, 0.1667, 0.2589], ["H", 0.3333, 0.5, 0.2589], ["H", 0.5, 0.8333, 0.2589], ["H", 0.6667, 0.6667, 0.2589], ["H", 0.6667, 0.1667, 0.2589], ["H", 0.8333, 0.5, 0.2589], ["H", 0.0, 0.8333, 0.2589], ["H", 1.0, 0.3333, 0.2589], ["Ga", 0.8404, 0.8215, 0.9398], ["Al", 0.4781, 0.3654, 0.847], ["O", 0.3167, 0.3923, 0.7107], ["Ga", 0.7095, 0.6785, 0.6648], ["O", 0.5142, 0.0723, 0.8115], ["O", 0.5323, 0.9748, 0.6391], ["Al", 0.1864, 0.3609, 0.6854], ["Al", 0.6477, 0.1292, 0.6598], ["O", 0.6313, 0.701, 0.7984], ["O", 0.0129, 0.9794, 0.9594], ["O", 0.7396, 0.5267, 0.7753], ["O", 0.1549, 0.001, 0.6857], ["O", 0.884, 0.5222, 0.8264], ["Ga", 0.7139, 0.1459, 0.7634], ["Al", 0.97, 0.1016, 0.8324], ["O", 0.8252, 0.6664, 0.9596], ["Al", 0.7635, 0.4235, 0.7445], ["Ga", 0.4084, 0.6011, 0.939], ["O", 0.978, 0.5458, 0.9648], ["O", 0.5806, 0.4531, 0.8773], ["O", 0.6875, 0.0933, 0.917], ["Al", 0.2514, 0.6548, 0.777], ["Al", 0.5089, 0.9259, 0.7998], ["O", 0.5555, 0.0716, 0.7391], ["O", 0.2177, 0.8012, 0.9616], ["O", 0.6439, 0.2811, 0.6422], ["O", 0.6709, 0.7351, 0.9153], ["O", 0.4541, 0.7987, 0.9324], ["O", 0.6575, 0.5969, 0.7012], ["O", 0.5126, 0.8145, 0.824], ["O", 0.7393, 0.0713, 0.6858], ["O", 0.4058, 0.191, 0.8637], ["O", 0.4777, 0.3042, 0.6902], ["O", 0.7603, 0.7702, 0.7511], ["Al", 0.4807, 0.638, 0.8218], ["O", 0.7673, 0.3206, 0.7763], ["Al", 0.1751, 0.5414, 0.6525], ["O", 0.1849, 0.5247, 0.6896], ["O", 0.692, 0.2462, 0.8693], ["O", 0.7293, 0.89, 0.958], ["Al", 0.5098, 0.185, 0.7164], ["O", 0.1008, 0.1203, 0.7372], ["Al", 0.3694, 0.8986, 0.9406], ["O", 0.816, 0.1706, 0.6384], ["Ga", 0.6408, 0.898, 0.9224], ["O", 0.9797, 0.0115, 0.6428], ["O", 0.2348, 0.7797, 0.7237], ["Ga", 0.4971, 0.811, 0.659], ["Al", 0.4988, 0.8133, 0.8618], ["O", 0.1869, 0.3291, 0.7736], ["O", 0.1667, 0.8851, 0.642], ["O", 0.2625, 0.5844, 0.964], ["O", 0.0706, 0.7657, 0.8672], ["O", 0.5041, 0.5448, 0.9607], ["Al", 0.3766, 0.9342, 0.7424], ["O", 0.5914, 0.3425, 0.8235], ["O", 0.3354, 0.5132, 0.9055], ["Al", 0.3077, 0.439, 0.7472], ["Al", 0.7494, 0.4275, 0.804], ["Al", 0.8213, 0.5115, 0.9469], ["O", 0.9534, 0.1569, 0.9058], ["O", 0.4846, 0.0828, 0.6823], ["Al", 0.0585, 0.702, 0.7419], ["O", 0.8313, 0.2102, 0.9603], ["O", 0.6631, 0.9737, 0.7796], ["Al", 0.0378, 0.0677, 0.8943], ["Al", 0.9479, 0.8268, 0.87], ["O", 0.582, 0.3447, 0.7362], ["Al", 0.6648, 0.3641, 0.8928], ["Al", 0.5147, 0.4391, 0.7159], ["Ga", 0.7655, 0.119, 0.8796], ["O", 0.9545, 0.8881, 0.906], ["O", 0.8861, 0.5922, 0.7276], ["Al", 0.52, 0.3286, 0.6546], ["O", 0.0263, 0.5275, 0.6397], ["Ga", 0.863, 0.212, 0.7118], ["O", 0.032, 0.844, 0.7358], ["Al", 0.6447, 0.6081, 0.7695], ["Al", 0.0094, 0.8798, 0.6614], ["Al", 0.2971, 0.6675, 0.7119], ["Ga", 0.1793, 0.5131, 0.8954], ["Al", 0.3702, 0.1441, 0.9026], ["O", 0.4877, 0.5064, 0.751], ["O", 0.8125, 0.488, 0.9102], ["O", 0.5074, 0.0369, 0.961], ["O", 0.692, 0.3492, 0.9621], ["Ga", 0.3106, 0.0336, 0.6651], ["O", 0.012, 0.2271, 0.6891], ["O", 0.2074, 0.1454, 0.91], ["O", 0.7781, 0.3113, 0.717], ["O", 0.3328, 0.6819, 0.6392], ["Ga", 0.642, 0.6469, 0.8806], ["O", 0.5009, 0.6525, 0.8599], ["Al", 0.648, 0.1868, 0.9432], ["O", 0.8738, 0.8248, 0.6881], ["O", 0.3177, 0.9655, 0.9099], ["Ga", 0.7625, 0.8815, 0.7827], ["O", 0.0153, 0.0064, 0.8579], ["O", 0.5427, 0.2339, 0.9165], ["O", 0.6448, 0.7915, 0.6441], ["O", 0.8865, 0.1695, 0.7491], ["O", 0.289, 0.5867, 0.745], ["O", 0.5663, 0.4984, 0.6419], ["O", 0.3058, 0.5753, 0.8032], ["O", 0.1163, 0.2602, 0.9594], ["Ga", 0.0056, 0.5816, 0.8534], ["Ga", 0.5502, 0.1737, 0.8425], ["Al", 0.1345, 0.6091, 0.9457], ["O", 0.3717, 0.8408, 0.7742], ["Al", 0.0302, 0.1597, 0.7653], ["O", 0.3605, 0.1869, 0.6403], ["O", 0.1927, 0.385, 0.6459], ["O", 0.454, 0.7721, 0.6955], ["O", 0.4112, 0.4429, 0.8235], ["O", 0.8669, 0.7187, 0.6414], ["Al", 0.2399, 0.3922, 0.8103], ["Al", 0.2314, 0.8177, 0.8865], ["Al", 0.1538, 0.0128, 0.7239], ["O", 0.8326, 0.1175, 0.8445], ["O", 0.0881, 0.6314, 0.7719], ["O", 0.3209, 0.1569, 0.9615], ["O", 0.356, 0.8325, 0.8637], ["O", 0.1073, 0.503, 0.8605], ["O", 0.3299, 0.0597, 0.7314], ["O", 0.1216, 0.2557, 0.8289], ["Al", 0.9795, 0.2609, 0.9378], ["O", 0.1863, 0.6827, 0.9111], ["O", 0.054, 0.4325, 0.9257], ["Ga", 0.8906, 0.0914, 0.6625], ["Al", 0.1682, 0.1363, 0.9484], ["Al", 0.8463, 0.7358, 0.7216], ["O", 0.6484, 0.9194, 0.8812], ["O", 0.7897, 0.7133, 0.8566], ["O", 0.9366, 0.0314, 0.7943]]}, "structure_after_r2scan": {"lattice_angstrom": [[9.567, 5.524, 0.0], [-9.567, 5.524, 0.0], [0.0, 0.0, 46.546]], "sites_fractional": [["Ga", 0.0001, 0.5016, 0.6024], ["Ga", 0.1675, 0.8362, 0.6037], ["Ga", 0.9972, 0.0013, 0.6026], ["Ga", 0.1717, 0.337, 0.6055], ["Ga", 0.3347, 0.6685, 0.5999], ["Ga", 0.3352, 0.1654, 0.6012], ["Ga", 0.5101, 0.5015, 0.6036], ["Ga", 0.6668, 0.8277, 0.6037], ["Ga", 0.5046, 0.9952, 0.6007], ["Ga", 0.6685, 0.327, 0.603], ["Ga", 0.8392, 0.6697, 0.6033], ["Ga", 0.834, 0.1687, 0.6003], ["N", 0.168, 0.6714, 0.5882], ["N", 0.3373, 0.9988, 0.5892], ["N", 0.167, 0.1688, 0.5905], ["N", 0.3392, 0.4994, 0.5902], ["N", 0.5043, 0.8296, 0.5877], ["N", 0.5035, 0.3328, 0.5889], ["N", 0.6716, 0.667, 0.589], ["N", 0.8301, 0.997, 0.5891], ["N", 0.6664, 0.1647, 0.5873], ["N", 0.8314, 0.4984, 0.5898], ["N", 0.0033, 0.8378, 0.5888], ["N", 0.006, 0.335, 0.5892], ["Ga", 0.1664, 0.6679, 0.5467], ["Ga", 0.3334, 0.9991, 0.547], ["Ga", 0.1662, 0.1675, 0.5475], ["Ga", 0.3342, 0.499, 0.5475], ["Ga", 0.5013, 0.8329, 0.5463], ["Ga", 0.5012, 0.3339, 0.5471], ["Ga", 0.6674, 0.6669, 0.5472], ["Ga", 0.8323, 0.9988, 0.547], ["Ga", 0.6664, 0.1669, 0.5461], ["Ga", 0.8327, 0.4999, 0.5474], ["Ga", 0.0005, 0.8338, 0.5471], ["Ga", 0.0018, 0.3341, 0.5472], ["N", 0.0, 0.5, 0.5332], ["N", 0.1667, 0.8333, 0.5332], ["N", 0.0, 0.0, 0.5332], ["N", 0.1667, 0.3333, 0.5332], ["N", 0.3333, 0.6667, 0.5332], ["N", 0.3333, 0.1667, 0.5332], ["N", 0.5, 0.5, 0.5332], ["N", 0.6667, 0.8333, 0.5332], ["N", 0.5, 0.0, 0.5332], ["N", 0.6667, 0.3333, 0.5332], ["N", 0.8333, 0.6667, 0.5332], ["N", 0.8333, 0.1667, 0.5332], ["Ga", 0.0, 0.5, 0.4912], ["Ga", 0.1667, 0.8333, 0.4912], ["Ga", 0.0, 0.0, 0.4912], ["Ga", 0.1667, 0.3333, 0.4912], ["Ga", 0.3333, 0.6667, 0.4912], ["Ga", 0.3333, 0.1667, 0.4912], ["Ga", 0.5, 0.5, 0.4912], ["Ga", 0.6667, 0.8333, 0.4912], ["Ga", 0.5, 0.0, 0.4912], ["Ga", 0.6667, 0.3333, 0.4912], ["Ga", 0.8333, 0.6667, 0.4912], ["Ga", 0.8333, 0.1667, 0.4912], ["N", 0.1667, 0.6667, 0.4774], ["N", 0.3333, 1.0, 0.4774], ["N", 0.1667, 0.1667, 0.4774], ["N", 0.3333, 0.5, 0.4774], ["N", 0.5, 0.8333, 0.4774], ["N", 0.5, 0.3333, 0.4774], ["N", 0.6667, 0.6667, 0.4774], ["N", 0.8333, 1.0, 0.4774], ["N", 0.6667, 0.1667, 0.4774], ["N", 0.8333, 0.5, 0.4774], ["N", 0.0, 0.8333, 0.4774], ["N", 1.0, 0.3333, 0.4774], ["Ga", 0.1667, 0.6667, 0.4354], ["Ga", 0.3333, 1.0, 0.4354], ["Ga", 0.1667, 0.1667, 0.4354], ["Ga", 0.3333, 0.5, 0.4354], ["Ga", 0.5, 0.8333, 0.4354], ["Ga", 0.5, 0.3333, 0.4354], ["Ga", 0.6667, 0.6667, 0.4354], ["Ga", 0.8333, 1.0, 0.4354], ["Ga", 0.6667, 0.1667, 0.4354], ["Ga", 0.8333, 0.5, 0.4354], ["Ga", 0.0, 0.8333, 0.4354], ["Ga", 1.0, 0.3333, 0.4354], ["N", 0.0, 0.5, 0.4216], ["N", 0.1667, 0.8333, 0.4216], ["N", 0.0, 0.0, 0.4216], ["N", 0.1667, 0.3333, 0.4216], ["N", 0.3333, 0.6667, 0.4216], ["N", 0.3333, 0.1667, 0.4216], ["N", 0.5, 0.5, 0.4216], ["N", 0.6667, 0.8333, 0.4216], ["N", 0.5, 0.0, 0.4216], ["N", 0.6667, 0.3333, 0.4216], ["N", 0.8333, 0.6667, 0.4216], ["N", 0.8333, 0.1667, 0.4216], ["Ga", 0.0, 0.5, 0.3796], ["Ga", 0.1667, 0.8333, 0.3796], ["Ga", 0.0, 0.0, 0.3796], ["Ga", 0.1667, 0.3333, 0.3796], ["Ga", 0.3333, 0.6667, 0.3796], ["Ga", 0.3333, 0.1667, 0.3796], ["Ga", 0.5, 0.5, 0.3796], ["Ga", 0.6667, 0.8333, 0.3796], ["Ga", 0.5, 0.0, 0.3796], ["Ga", 0.6667, 0.3333, 0.3796], ["Ga", 0.8333, 0.6667, 0.3796], ["Ga", 0.8333, 0.1667, 0.3796], ["N", 0.1667, 0.6667, 0.3658], ["N", 0.3333, 1.0, 0.3658], ["N", 0.1667, 0.1667, 0.3658], ["N", 0.3333, 0.5, 0.3658], ["N", 0.5, 0.8333, 0.3658], ["N", 0.5, 0.3333, 0.3658], ["N", 0.6667, 0.6667, 0.3658], ["N", 0.8333, 1.0, 0.3658], ["N", 0.6667, 0.1667, 0.3658], ["N", 0.8333, 0.5, 0.3658], ["N", 0.0, 0.8333, 0.3658], ["N", 1.0, 0.3333, 0.3658], ["H", 0.3333, 1.0, 0.3439], ["H", 0.1667, 0.1667, 0.3439], ["H", 0.3333, 0.5, 0.3439], ["H", 0.5, 0.8333, 0.3439], ["H", 0.6667, 0.6667, 0.3439], ["H", 0.6667, 0.1667, 0.3439], ["H", 0.8333, 0.5, 0.3439], ["H", 0.0, 0.8333, 0.3439], ["H", 1.0, 0.3333, 0.3439], ["Ga", 0.9933, 0.5029, 0.0029], ["Ga", 0.1705, 0.8306, 0.9993], ["Ga", 0.9981, 0.9973, 0.9998], ["Ga", 0.1612, 0.3294, 0.9988], ["Ga", 0.3224, 0.6558, 0.0009], ["Ga", 0.3331, 0.1671, 0.0002], ["Ga", 0.4977, 0.5054, 0.9986], ["Ga", 0.6693, 0.8387, 0.997], ["Ga", 0.4982, 0.0029, 0.001], ["Ga", 0.6642, 0.3349, 0.0019], ["Ga", 0.8312, 0.6691, 0.0006], ["Ga", 0.8322, 0.1713, 0.9991], ["N", 0.1635, 0.6651, 0.0156], ["N", 0.3315, 0.9994, 0.0143], ["N", 0.1633, 0.165, 0.0139], ["N", 0.3275, 0.4927, 0.0144], ["N", 0.4965, 0.8302, 0.0111], ["N", 0.4983, 0.3372, 0.0133], ["N", 0.6672, 0.6734, 0.0134], ["N", 0.8338, 0.0043, 0.013], ["N", 0.6653, 0.1673, 0.0144], ["N", 0.8271, 0.5022, 0.0154], ["N", 0.0025, 0.8319, 0.013], ["N", 0.9991, 0.3366, 0.0134], ["Ga", 0.1667, 0.6671, 0.0565], ["Ga", 0.3326, 0.9998, 0.0558], ["Ga", 0.1662, 0.1666, 0.0554], ["Ga", 0.3324, 0.498, 0.0556], ["Ga", 0.5002, 0.8326, 0.0547], ["Ga", 0.4994, 0.3343, 0.0553], ["Ga", 0.6665, 0.6678, 0.0551], ["Ga", 0.8334, 0.0005, 0.055], ["Ga", 0.667, 0.1668, 0.056], ["Ga", 0.8324, 0.5007, 0.0566], ["Ga", 0.0009, 0.8332, 0.0553], ["Ga", 0.0006, 0.3335, 0.0554], ["N", 0.0, 0.5, 0.0695], ["N", 0.1667, 0.8333, 0.0695], ["N", 0.0, 0.0, 0.0695], ["N", 0.1667, 0.3333, 0.0695], ["N", 0.3333, 0.6667, 0.0695], ["N", 0.3333, 0.1667, 0.0695], ["N", 0.5, 0.5, 0.0695], ["N", 0.6667, 0.8333, 0.0695], ["N", 0.5, 0.0, 0.0695], ["N", 0.6667, 0.3333, 0.0695], ["N", 0.8333, 0.6667, 0.0695], ["N", 0.8333, 0.1667, 0.0695], ["Ga", 0.0, 0.5, 0.1116], ["Ga", 0.1667, 0.8333, 0.1116], ["Ga", 0.0, 0.0, 0.1116], ["Ga", 0.1667, 0.3333, 0.1116], ["Ga", 0.3333, 0.6667, 0.1116], ["Ga", 0.3333, 0.1667, 0.1116], ["Ga", 0.5, 0.5, 0.1116], ["Ga", 0.6667, 0.8333, 0.1116], ["Ga", 0.5, 0.0, 0.1116], ["Ga", 0.6667, 0.3333, 0.1116], ["Ga", 0.8333, 0.6667, 0.1116], ["Ga", 0.8333, 0.1667, 0.1116], ["N", 0.1667, 0.6667, 0.1253], ["N", 0.3333, 1.0, 0.1253], ["N", 0.1667, 0.1667, 0.1253], ["N", 0.3333, 0.5, 0.1253], ["N", 0.5, 0.8333, 0.1253], ["N", 0.5, 0.3333, 0.1253], ["N", 0.6667, 0.6667, 0.1253], ["N", 0.8333, 1.0, 0.1253], ["N", 0.6667, 0.1667, 0.1253], ["N", 0.8333, 0.5, 0.1253], ["N", 0.0, 0.8333, 0.1253], ["N", 1.0, 0.3333, 0.1253], ["Ga", 0.1667, 0.6667, 0.1674], ["Ga", 0.3333, 1.0, 0.1674], ["Ga", 0.1667, 0.1667, 0.1674], ["Ga", 0.3333, 0.5, 0.1674], ["Ga", 0.5, 0.8333, 0.1674], ["Ga", 0.5, 0.3333, 0.1674], ["Ga", 0.6667, 0.6667, 0.1674], ["Ga", 0.8333, 1.0, 0.1674], ["Ga", 0.6667, 0.1667, 0.1674], ["Ga", 0.8333, 0.5, 0.1674], ["Ga", 0.0, 0.8333, 0.1674], ["Ga", 1.0, 0.3333, 0.1674], ["N", 0.0, 0.5, 0.1811], ["N", 0.1667, 0.8333, 0.1811], ["N", 0.0, 0.0, 0.1811], ["N", 0.1667, 0.3333, 0.1811], ["N", 0.3333, 0.6667, 0.1811], ["N", 0.3333, 0.1667, 0.1811], ["N", 0.5, 0.5, 0.1811], ["N", 0.6667, 0.8333, 0.1811], ["N", 0.5, 0.0, 0.1811], ["N", 0.6667, 0.3333, 0.1811], ["N", 0.8333, 0.6667, 0.1811], ["N", 0.8333, 0.1667, 0.1811], ["Ga", 0.0, 0.5, 0.2232], ["Ga", 0.1667, 0.8333, 0.2232], ["Ga", 0.0, 0.0, 0.2232], ["Ga", 0.1667, 0.3333, 0.2232], ["Ga", 0.3333, 0.6667, 0.2232], ["Ga", 0.3333, 0.1667, 0.2232], ["Ga", 0.5, 0.5, 0.2232], ["Ga", 0.6667, 0.8333, 0.2232], ["Ga", 0.5, 0.0, 0.2232], ["Ga", 0.6667, 0.3333, 0.2232], ["Ga", 0.8333, 0.6667, 0.2232], ["Ga", 0.8333, 0.1667, 0.2232], ["N", 0.1667, 0.6667, 0.2369], ["N", 0.3333, 1.0, 0.2369], ["N", 0.1667, 0.1667, 0.2369], ["N", 0.3333, 0.5, 0.2369], ["N", 0.5, 0.8333, 0.2369], ["N", 0.5, 0.3333, 0.2369], ["N", 0.6667, 0.6667, 0.2369], ["N", 0.8333, 1.0, 0.2369], ["N", 0.6667, 0.1667, 0.2369], ["N", 0.8333, 0.5, 0.2369], ["N", 0.0, 0.8333, 0.2369], ["N", 1.0, 0.3333, 0.2369], ["H", 0.3333, 1.0, 0.2589], ["H", 0.1667, 0.1667, 0.2589], ["H", 0.3333, 0.5, 0.2589], ["H", 0.5, 0.8333, 0.2589], ["H", 0.6667, 0.6667, 0.2589], ["H", 0.6667, 0.1667, 0.2589], ["H", 0.8333, 0.5, 0.2589], ["H", 0.0, 0.8333, 0.2589], ["H", 1.0, 0.3333, 0.2589], ["Ga", 0.8342, 0.8186, 0.9398], ["Al", 0.4684, 0.3609, 0.8473], ["O", 0.3089, 0.3854, 0.7113], ["Ga", 0.7034, 0.6734, 0.6652], ["O", 0.5069, 0.0692, 0.811], ["O", 0.5282, 0.9713, 0.6396], ["Al", 0.1801, 0.3537, 0.6856], ["Al", 0.6422, 0.1252, 0.6604], ["O", 0.6213, 0.6954, 0.7991], ["O", 0.0073, 0.9775, 0.9598], ["O", 0.7301, 0.5197, 0.776], ["O", 0.1469, 0.9961, 0.686], ["O", 0.8738, 0.5104, 0.8275], ["Ga", 0.7045, 0.1395, 0.7636], ["Al", 0.9599, 0.0974, 0.8328], ["O", 0.8217, 0.6646, 0.9597], ["Al", 0.7549, 0.4165, 0.745], ["Ga", 0.4061, 0.6017, 0.9392], ["O", 0.9747, 0.544, 0.9646], ["O", 0.5704, 0.4493, 0.8776], ["O", 0.6805, 0.0918, 0.9173], ["Al", 0.2415, 0.6485, 0.7769], ["Al", 0.4984, 0.9212, 0.7995], ["O", 0.5455, 0.0653, 0.7394], ["O", 0.2142, 0.7998, 0.962], ["O", 0.639, 0.2776, 0.6428], ["O", 0.6621, 0.7311, 0.9156], ["O", 0.4501, 0.7993, 0.9333], ["O", 0.6491, 0.5909, 0.7015], ["O", 0.4991, 0.8093, 0.8239], ["O", 0.7322, 0.0648, 0.6862], ["O", 0.3952, 0.1865, 0.8641], ["O", 0.469, 0.2982, 0.6905], ["O", 0.7509, 0.7627, 0.7516], ["Al", 0.4692, 0.6335, 0.8222], ["O", 0.7586, 0.3139, 0.7767], ["Al", 0.1705, 0.536, 0.6529], ["O", 0.1788, 0.5174, 0.69], ["O", 0.6788, 0.2396, 0.8694], ["O", 0.7245, 0.8881, 0.9582], ["Al", 0.5002, 0.1783, 0.7168], ["O", 0.0922, 0.1129, 0.7383], ["Al", 0.3649, 0.8991, 0.9409], ["O", 0.811, 0.166, 0.6389], ["Ga", 0.6356, 0.8967, 0.9225], ["O", 0.9735, 0.0059, 0.6431], ["O", 0.2257, 0.7722, 0.7235], ["Ga", 0.4925, 0.8078, 0.6596], ["Al", 0.4923, 0.8141, 0.8617], ["O", 0.1777, 0.324, 0.774], ["O", 0.1612, 0.8808, 0.6424], ["O", 0.2579, 0.5821, 0.9643], ["O", 0.0643, 0.7634, 0.8674], ["O", 0.5022, 0.548, 0.9614], ["Al", 0.3674, 0.9273, 0.7422], ["O", 0.5812, 0.3371, 0.824], ["O", 0.3307, 0.5103, 0.9061], ["Al", 0.2998, 0.433, 0.7478], ["Al", 0.7397, 0.4196, 0.8045], ["Al", 0.8177, 0.5098, 0.9467], ["O", 0.9462, 0.1527, 0.9065], ["O", 0.4778, 0.078, 0.6827], ["Al", 0.0485, 0.6943, 0.7416], ["O", 0.8273, 0.2103, 0.9605], ["O", 0.6529, 0.9671, 0.7797], ["Al", 0.0294, 0.0643, 0.8944], ["Al", 0.9395, 0.8231, 0.87], ["O", 0.5735, 0.3379, 0.7365], ["Al", 0.656, 0.3611, 0.8927], ["Al", 0.5061, 0.4328, 0.7164], ["Ga", 0.7534, 0.1155, 0.8796], ["O", 0.9476, 0.8845, 0.9061], ["O", 0.875, 0.585, 0.728], ["Al", 0.5143, 0.3245, 0.6552], ["O", 0.0212, 0.5218, 0.6403], ["Ga", 0.8565, 0.2057, 0.7123], ["O", 0.023, 0.8368, 0.7359], ["Al", 0.6355, 0.6017, 0.7704], ["Al", 0.0026, 0.8743, 0.6618], ["Al", 0.2902, 0.6611, 0.7121], ["Ga", 0.1767, 0.5126, 0.8953], ["Al", 0.362, 0.1421, 0.9032], ["O", 0.4795, 0.499, 0.7516], ["O", 0.8049, 0.4828, 0.9101], ["O", 0.5023, 0.0377, 0.9614], ["O", 0.6885, 0.3486, 0.9623], ["Ga", 0.3037, 0.0302, 0.6656], ["O", 0.0056, 0.2201, 0.6895], ["O", 0.1992, 0.1428, 0.9102], ["O", 0.7714, 0.3046, 0.7175], ["O", 0.3283, 0.6774, 0.6398], ["Ga", 0.6317, 0.6435, 0.8807], ["O", 0.4909, 0.6516, 0.8604], ["Al", 0.6419, 0.1863, 0.9432], ["O", 0.8663, 0.819, 0.6885], ["O", 0.3084, 0.964, 0.9109], ["Ga", 0.7522, 0.875, 0.783], ["O", 0.0053, 0.0022, 0.8581], ["O", 0.5347, 0.2329, 0.9169], ["O", 0.6398, 0.7878, 0.6445], ["O", 0.8787, 0.164, 0.7496], ["O", 0.2816, 0.5809, 0.7452], ["O", 0.5603, 0.4942, 0.6424], ["O", 0.2949, 0.5701, 0.8034], ["O", 0.1104, 0.2587, 0.9598], ["Ga", 0.001, 0.5805, 0.8532], ["Ga", 0.5361, 0.1656, 0.8427], ["Al", 0.1316, 0.6086, 0.9456], ["O", 0.3607, 0.8348, 0.7741], ["Al", 0.0214, 0.154, 0.7662], ["O", 0.3553, 0.1833, 0.6406], ["O", 0.1881, 0.3799, 0.6462], ["O", 0.4481, 0.7668, 0.696], ["O", 0.4003, 0.4391, 0.8244], ["O", 0.8613, 0.7128, 0.6419], ["Al", 0.2296, 0.3878, 0.8107], ["Al", 0.2263, 0.8188, 0.8868], ["Al", 0.144, 0.0063, 0.7243], ["O", 0.8239, 0.1156, 0.8448], ["O", 0.078, 0.6244, 0.7717], ["O", 0.3135, 0.1553, 0.9617], ["O", 0.3591, 0.8485, 0.8645], ["O", 0.1127, 0.5126, 0.8599], ["O", 0.32, 0.0526, 0.7316], ["O", 0.1111, 0.2517, 0.8293], ["Al", 0.9745, 0.2599, 0.9377], ["O", 0.1843, 0.6831, 0.911], ["O", 0.0498, 0.4316, 0.9253], ["Ga", 0.8837, 0.085, 0.6629], ["Al", 0.161, 0.1343, 0.9485], ["Al", 0.8363, 0.729, 0.722], ["O", 0.642, 0.9165, 0.8813], ["O", 0.7809, 0.7083, 0.8571], ["O", 0.9261, 0.0258, 0.7948]]}, "definitions": "The barrier for holes is the channel's valence edge less the insulator's, and that for electrons is the insulator's conduction edge less the channel's. By our own rule, the glass's valence edge passes over one filled level for every 20 anions, which in oxides usually puts it 0.2 to 0.7 eV under the highest, and with nitrogen can put it further. Its conduction edge passes over up to as many empty levels that are spread over fewer than ten atoms.", "run_times": ["r²SCAN and HSE06 on the channel's crystal (4 atoms): 11 s on 16 vCPUs (Intel Xeon).", "melt, quench and vibrations of the glass with PET-MAD, 6 runs (125 atoms): 1,809 to 3,033 s each on 4 vCPUs (AMD EPYC, Intel Xeon).", "r²SCAN relaxation of the glass in the DFT code, 6 runs (125 atoms): 130 to 569 s each on 16 vCPUs (AMD EPYC).", "levels of the glass in the DFT code, once with HSE06 and twice with dielectric-dependent PBE0, 6 runs (125 atoms): 205 to 572 s each on 16 vCPUs (AMD EPYC, Intel Xeon).", "melt and quench of the insulator on the channel with PET-MAD, 10 runs (302 atoms): 811 to 1,834 s each on 16 vCPUs (AMD EPYC, Intel Xeon).", "r²SCAN relaxation of the stack in the DFT code, 10 runs (392 atoms): 321 to 661 s each on 16 vCPUs (AMD EPYC, Intel Xeon)."]}